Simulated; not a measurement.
{"formula": "BaH2TeO2F4", "space_group": "Pmn2_1", "property": "effective masses", "method": {"name": "r²SCAN without spin–orbit coupling or phonons, as the bare bands' conductivity masses, averaged over each edge's carriers at 300 K", "program": "The DFT code and BoltzTraP2 26.3.1", "known_error": "We have no test on bands as narrow as its holes', whose masses depend strongly on the functional, and whose real carriers often hop as small polarons, while in our tests the electrons' masses of 12 semiconductors were 8% off HSE06's."}, "notes": ["A carrier's mass is the harmonic mean over directions.", "The distance to the next band is the least at one k-point, among the states within 0.1 eV of the edge.", "Spin–orbit coupling on its heavy atoms can change the masses markedly.", "Values are capped at 50 mₑ. A heavier mass is only rough, and the interpolation's noise can make it far too light.", "Coordinates of k are in the reciprocal axes of the conventional cell.", "The remaining notes are on the crystal's structure and ground state.", "The gap in r²SCAN is typically 20 to 30% too narrow, by our tests.", "With spin–orbit coupling a gap in r²SCAN is usually too narrow, so it needn't be nearer the real one than the gap without."], "caution": "Some of these results are doubtful; see the notes after them.", "structure": {"cell": {"a": 8.236, "b": 7.057, "c": 4.697}, "sites": [["Ba", "2a", 0, -0.1439, 0], ["H", "4b", 0.2075, 0.4564, -0.0607], ["Te", "2a", 0, 0.3604, 0.3103], ["O", "4b", 0.1695, 0.5139, 0.1167], ["F", "2a", 0, 0.2376, -0.0657], ["F", "2a", 0, 0.6922, 0.5092], ["F", "4b", 0.1699, 0.1314, 0.3455]], "relaxed_in": "r²SCAN", "starting_structure": "a calculated one from the Open Quantum Materials Database"}, "values": {"electron_mass_mₑ": 2.9, "electron_masses_by_direction_mₑ": {"along a": 1.8, "along c": 2.5, "along b": 14}, "electron_density_of_states_mass_mₑ": 7.7, "effective_density_of_conduction_states_at_300_K_per_cm3": 5.3e+20, "conduction_bottom_at": "zone-boundary point k = (0.5, 0, 0.5)", "distance_to_the_next_conduction_band_eV": 0.0, "hole_mass_mₑ": 19, "hole_masses_by_direction_mₑ": {"along a": 9.5, "along c": 30, "along b": "over 50"}, "hole_density_of_states_mass_mₑ": 26, "effective_density_of_valence_states_at_300_K_per_cm3": 3.3e+21, "valence_top_at": "near k = (0.42, 0.47, 0.07)", "distance_to_the_next_valence_band_eV": 0.0}, "ground_state": {"method": "r²SCAN", "program": "dft", "energy_above_hull_meV_per_atom": 38, "magnetic_order": "none"}, "notes_on_the_results": {"notes": ["Two bands meet at the conduction bottom.", "Holes, whose edge lies at a point near k = (0.42, 0.47, 0.07): 9.51 mₑ along a, 29.7 along c and 66 along b, with a harmonic mean of 19.5. Their density-of-states mass, with all bands and valleys, is 25.8 mₑ. At the edge's own wavevector, the next band lies 0.03 eV lower. Among the states within 0.1 eV of the edge, that vertical distance falls to zero.", "HSE06 puts the valence top at Γ, so the holes' masses may differ from these.", "The remaining notes are on the crystal's structure and ground state.", "The crystal's relaxation moved far from the starting structure."]}, "run_times": {"this_property": ["r²SCAN single point with band energies, 6 runs (20 atoms, 54 k-points): from 15 s (bands at 45 k-points) to 50 s (bands at 275 k-points) on 16 vCPUs (AMD EPYC), summing to 3.1 min.", "r²SCAN single point with band energies (20 atoms, 54 k-points, bands at 2 k-points): 18 s on 4 vCPUs (AMD EPYC).", "BoltzTraP2, band interpolation and Boltzmann transport (20 atoms, 6 bands, 666 irreducible k-points): 26 s on 4 vCPUs (AMD EPYC).", "Together these used 53 vCPU-minutes."]}}